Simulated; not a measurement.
{"formula": "TaMo2Se6", "space_group": "C2/m", "property": "one free layer's structure and bands, and the energy to peel it off the crystal", "method": {"name": "r²SCAN+rVV10", "program": "dft", "known_error": "In our tests its exfoliation energies lay within the wide scatter of measurements for three crystals and 35% under the one measurement for a fourth, and of gapless layers only graphene has been compared, whose work function it put 0.3 eV too low."}, "notes": ["The layer's values leave out spin–orbit coupling.", "The shortest contact between the crystal's layers is Se–Se.", "The layer was relaxed with about 14 Å of vacuum between its images, keeping its symmetry, and wasn't tested for distortions or unstable vibrations. Its cell is converged to about 0.3% by its stress, with any steps made between relaxations in fixed cells.", "The space group and the ground state are the bulk crystal's, as are the sizes of the errors in the later notes, though their warnings about the method hold for the layer too."], "caution": "Some of these results are doubtful; see the notes after them.", "structure": {"free_layer": {"layer_group_in_its_standard_setting": "c2/m11", "cell": {"a": 3.373, "b": 9.11, "gamma": 100.67}, "columns": ["element", "x", "y", "height_Å"], "atoms": [["Ta", 0.0, 0.0, 0.0], ["Mo", 0.687, 0.3739, -0.06], ["Mo", 0.313, 0.6261, 0.06], ["Se", 0.2229, 0.4457, -1.821], ["Se", 0.5608, 0.1217, -1.592], ["Se", 0.8842, 0.7684, -1.513], ["Se", 0.1158, 0.2316, 1.513], ["Se", 0.4392, 0.8783, 1.592], ["Se", 0.7771, 0.5543, 1.821]], "relaxed_in": "r²SCAN+rVV10"}, "bulk_crystal": {"cell": {"a": 16.499, "b": 3.373, "c": 7.627, "beta": 111.48}, "sites": [["Ta", "2a", 0, 0, 0], ["Mo", "4i", 0.3152, 0, 0.622], ["Se", "4i", 0.1668, 0, 0.1012], ["Se", "4i", 0.1618, 0, 0.6013], ["Se", "4i", 0.4926, 0, 0.7419]], "relaxed_in": "r²SCAN+rVV10", "starting_structure": "a calculated one from the Alexandria database"}}, "values": {"exfoliation_energy_meV_per_Å2": 21.3, "exfoliation_energy_meV_per_atom": 71, "exfoliation_energy_from_a_better_stacking_meV_per_Å2": 21.6, "layer_band_gap_eV": 0.0, "layer_states_at_fermi_level_per_eV_per_atom": 0.16, "layer_work_function_eV": 5.06, "layer_magnetic_order": "none", "layer_thickness_between_outermost_nuclei_Å": 3.64, "layer_strain_when_freed_percent": 0.0, "layer_spacing_in_the_crystal_Å": 6.54, "shortest_contact_between_layers_Å": 3.74}, "ground_state": {"method": "r²SCAN+rVV10", "program": "dft", "energy_above_hull_meV_per_atom": 97, "magnetic_order": "none"}, "notes_on_the_results": {"notes": ["By an estimate from runs of rigid layers, the crystal would gain 0.3 meV/Å² by sliding its layers to another stacking."]}, "run_times": {"this_property": ["r²SCAN+rVV10 single point, 12 runs (9 atoms): from 11 s (102 k-points, spin-polarised, cell with vacuum) to 61 s (1,020 k-points) on 16 vCPUs, summing to 7.6 min.", "r²SCAN+rVV10 relaxation in a fixed cell, 3 runs (9 atoms, 102 k-points, cell with vacuum): from 24 s (6 steps) to 31 s (4 steps) on 16 vCPUs (Intel Xeon), summing to 79 s.", "r²SCAN+rVV10 single point with band energies (9 atoms, 102 k-points, bands at 114 k-points, cell with vacuum): 44 s on 16 vCPUs (Intel Xeon).", "Together these used 2.6 vCPU-hours."]}}